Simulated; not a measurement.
{"formula": "FeTi4(PO4)6", "space_group": "C2", "property": "relaxed structure and formation energy", "method": {"name": "r²SCAN+U (U = 2.5 eV on Fe and 1.4 eV on Ti)", "program": "dft", "known_error": "On oxides and halides with a U in our tests, it missed measured formation enthalpies by 0.03 eV per atom and volumes by 1% on average. Its competing phases and elements may have used any of our builds. Put on one zero, their energies agreed within 0.13 meV per atom in nine of ten, but about one magnetic run in fifty ended in another state."}, "notes": ["A learned potential took the relaxation's first steps, and DFT finished it. No distortion of lower symmetry was looked for, except any that an order of spins or orbitals brings, so the crystal may be unstable against one.", "The hull is built from a list of measured and predicted phases of these elements, in the same method. Most of those were relaxed by a learned potential and then loosely by DFT, which in a few left the potential's cell as it was.", "The energies of the metals with a U, and of O₂, F₂ and Cl₂, each have a shift that is fitted to measured formation enthalpies.", "A label such as Ti1 counts that element's sites, in the structure's order.", "The formation energy is relative to Fe's fitted energy, Ti's fitted energy, black P (measured enthalpies usually start from red P or else from white P, which lies higher) and O₂'s fitted energy.", "In our tests on oxides, the gap in r²SCAN with a U missed measured ones by 0.5 eV on average, and was about as often too wide as too narrow.", "r²SCAN+U can choose the wrong magnetic order, or give one to a crystal that really has none.", "With a U, an order of the d orbitals can distort a crystal far more than it really does."], "caution": "Some of these results are doubtful; see the notes after them.", "structure": {"cell": {"a": 14.833, "b": 8.56, "c": 14.857, "beta": 109.3}, "sites": [["Fe", "4c", 0.1231, 0, 0.3732], ["Ti", "4c", 0.0522, 0.999, 0.1581], ["Ti", "4c", 0.0567, 0.5, 0.6677], ["Ti", "4c", 0.1957, 0.0016, 0.5843], ["Ti", "4c", 0.1957, 0.4991, 0.089], ["P", "2a", 0, 0.2886, 0], ["P", "2b", 0, 0.7885, 0.5], ["P", "4c", 0.102, 0.1381, 0.7432], ["P", "4c", 0.1088, 0.6501, 0.2558], ["P", "4c", 0.1438, 0.3571, 0.4998], ["P", "4c", 0.1448, 0.8548, 0.0007], ["P", "4c", 0.2475, 0.2111, 0.2579], ["O", "4c", 0.0098, 0.0511, 0.7415], ["O", "4c", 0.0134, 0.5879, 0.2573], ["O", "4c", 0.0167, 0.1835, 0.0886], ["O", "4c", 0.0383, 0.6895, 0.5888], ["O", "4c", 0.0554, 0.8874, 0.9131], ["O", "4c", 0.0679, 0.4176, 0.4113], ["O", "4c", 0.0792, 0.8961, 0.4853], ["O", "4c", 0.0843, 0.313, 0.7429], ["O", "4c", 0.0866, 0.3887, 0.0095], ["O", "4c", 0.1059, 0.8307, 0.2589], ["O", "4c", 0.1199, 0.0839, 0.6514], ["O", "4c", 0.1205, 0.3943, 0.5892], ["O", "4c", 0.1274, 0.5917, 0.1678], ["O", "4c", 0.1296, 0.9277, 0.0897], ["O", "4c", 0.1524, 0.1776, 0.4871], ["O", "4c", 0.1568, 0.6797, 0.0103], ["O", "4c", 0.1603, 0.1151, 0.2623], ["O", "4c", 0.1734, 0.5984, 0.7424], ["O", "4c", 0.1855, 0.0944, 0.8299], ["O", "4c", 0.1918, 0.6037, 0.3463], ["O", "4c", 0.2219, 0.3128, 0.17], ["O", "4c", 0.2241, 0.813, 0.6512], ["O", "4c", 0.2325, 0.9293, 0.9888], ["O", "4c", 0.2432, 0.4313, 0.5124]], "relaxed_in": "r²SCAN+U (U = 2.5 eV on Fe and 1.4 eV on Ti)", "before_relaxation": {"source": "a calculated one from the Materials Project", "space_group": "R32", "cell": {"a": 8.643, "c": 42.363}, "sites": [["Fe", "6c", 0, 0, 0.1245], ["Ti", "6c", 0, 0, 0.0528], ["Ti", "6c", 0, 0, 0.1946], ["Ti", "6c", 0, 0, 0.3037], ["Ti", "6c", 0, 0, 0.4441], ["P", "9d", 0.711, 0, 0], ["P", "9e", 0.7132, 0, 0.5], ["P", "18f", 0.0077, 0.2921, 0.7523], ["O", "18f", 0.0006, 0.1863, 0.277], ["O", "18f", 0.0085, 0.1909, 0.419], ["O", "18f", 0.0126, 0.1924, 0.7825], ["O", "18f", 0.0155, 0.82, 0.4704], ["O", "18f", 0.0229, 0.8344, 0.1622], ["O", "18f", 0.0255, 0.8294, 0.0295], ["O", "18f", 0.027, 0.8329, 0.67], ["O", "18f", 0.0408, 0.19, 0.9132]]}}, "values": {"formation_energy_eV_per_atom": -2.76, "energy_above_hull_meV_per_atom": 0, "band_gap_eV": 2.26, "density_g_per_cm3": 3.05, "volume_Å3_per_atom": 12.72, "magnetic_order": "ferromagnetic", "kind_of_order_is_decided_in_this_method": false, "net_moment_μB_per_formula_unit": 4.0, "dimensions_of_bonding": 3, "is_polar": true, "nearest_neighbours_Å": {"P–O": 1.51, "Ti–O": 1.86, "Fe–O": 2.14}, "neighbours": {"Fe": "6 O at 2.14 to 2.22 Å", "Ti1, Ti2 and Ti3": "6 O at 1.86 to 2.08 Å [TiO₆ octahedron, uneven bonds, angles 77 to 97°]", "Ti4": "6 O (3 at 1.91, 2 at 1.95 and 1 at 1.96 Å) [TiO₆ octahedron, angles 86 to 95°]", "P1, P2, P3, P4, P5, P6 and P7": "4 O at 1.51 to 1.56 Å", "O1, O7, O10, O15, O17 and O24": "1 P at 1.55 to 1.56 Å, 1 Ti at 2.03 to 2.08 Å and 1 Fe at 2.14 to 2.22 Å", "O2, O3, O4, O5, O6, O8, O9, O11, O12, O13, O14, O16, O18, O19, O20, O21, O22 and O23": "1 P at 1.51 to 1.55 Å and 1 Ti at 1.86 to 1.97 Å (P–O–Ti 146 to 161°)"}, "shortest_distances_of_other_pairs_Å": {"Fe–Ti": 2.96}, "lowest_mixture_of_other_formulas": [{"formula": "TiP2O7", "space_group": "P2_1/c", "share_of_atoms": 0.571, "formation_energy_eV_per_atom": -2.761, "structure_is_by_analogy": true}, {"formula": "FeTi2O2(PO4)2", "space_group": "P2_1/c", "share_of_atoms": 0.429, "formation_energy_eV_per_atom": -2.744, "structure_is_from": "the Materials Project"}], "energy_above_that_mixture_meV_per_atom": -6}, "notes_on_the_results": {"notes": ["The lowest orders that were compared lie within 1 meV per magnetic atom of each other, so in this method the crystal would order only below about 10 K, if at all, unless other pairs of spins couple more strongly.", "The crystal's relaxation began in space group R32 with 70 atoms in the primitive cell, and didn't keep that symmetry.", "Through its 6 O, Fe shares faces with 2 Ti, and corners with 6 P. Through their 6 O, Ti1 and Ti3 each share a face with 1 Fe, and corners with 6 P. Through their 6 O, Ti2 and Ti4 each share corners with 6 P. Through its 4 O, each P shares corners with 0 to 2 Fe and 4 Ti.", "Another structure of this formula, one from the Materials Project in space group R-3, lies 1 meV per atom above the crystal, which counts as a tie, and has nearly the same volume.", "The magnetic order is undecided, since the lowest states are too close to rank with confidence.", "Occupations of the d shells' natural orbitals, out of 1 for each spin, with U = 2.5 eV on Fe and 1.4 eV on Ti: Fe, majority 1.00 × 2, 0.99 × 3 and minority 0.97, 0.10, 0.07, 0.02 × 2; Ti1, 0.27 × 2, 0.17 × 2, 0.15 in both spins; Ti3, 0.28, 0.27, 0.17 × 2, 0.15 in both spins; Ti4, 0.26 × 2, 0.17 × 2, 0.16 in both spins. Other sites are left out.", "The electrons with a U may settle in several states, and this is the lowest that a search found in this cell. The orbitals with a U have less symmetry than the starting structure, and the atoms were free to follow.", "Whether the band gap is direct is left open, since the calculated cell is nearly 2 copies of a smaller one, whose bands it folds together."]}, "run_times": {"relaxation_and_ground_state": ["The learned potential PET-OMat, first guess at the structure, which DFT may not use (70 atoms): 14 s on 4 vCPUs (Intel Xeon).", "r²SCAN+U single point, 2 runs (70 atoms, spin-polarised): 45 s (16 k-points) and 18 min (15 k-points) on 16 vCPUs.", "r²SCAN+U search for the lowest filling of the orbitals, 3 runs (70 atoms, spin-polarised, light settings): from 4.0 min (3 k-points) to 8.1 min (4 k-points) on 16 vCPUs, summing to 18 min.", "r²SCAN+U single point, 22 runs: from 9 s (70 atoms, 9 k-points, light settings) to 8.2 min (140 atoms, 8 k-points, spin-polarised, light settings) on 16 vCPUs, summing to 63 min.", "r²SCAN+U relaxation, 5 runs (70 atoms, spin-polarised): from 4.8 min (16 k-points, 10 steps) to 9.8 min (64 k-points, 2 steps) on 16 vCPUs, summing to 35 min.", "r²SCAN+U single point with band energies, 2 runs (70 atoms, 64 k-points, spin-polarised): 3.0 min (bands at 35 k-points) and 5.8 min (bands at 40 k-points) on 16 vCPUs.", "Together these used 38 vCPU-hours."]}}